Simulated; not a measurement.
{"capacitor": "A film of wurtzite AlN (0001), 12 cation planes thick, at the polar bulk's lattice, between Al(111) electrodes", "model": "It's a periodic stack at 0 K, which starts as one domain with abrupt, coherent interfaces, though the search may move their outermost anions. One slab of the electrode joins the film's top to the next image's bottom, which shorts the capacitor. The cell's area is 58.3 Å², each plane has 7 of the film's cations, and the electrodes are strained onto it. Unless a change is named, the film starts stoichiometric, in whole bilayers. Polarisation is counted from the flat, layered form's, so it points to the metal-polar face.", "method": "Plane-wave PAW DFT in VASP 6.6.1 at 520 eV, with 4 irreducible k-points, Gaussian smearing of 0.15 eV and no spin. For each face the learned potential PET-MAD proposed structures, from a basin-hopping search of the registry and the outermost atoms' places, at one orientation of the electrode. Where it found several low ones, they were ranked by three DFT steps each, in a film of 6 cation planes whose middle was held as in the bulk. The whole stack's atoms and its third cell vector were then relaxed in r²SCAN+rVV10, with PET-MAD proposing the steps. Every other method is a single point on that structure. A barrier is the distance from the Fermi level to the film's band edge, extrapolated to its outermost cations along the straight line of the electrostatic potential at its middle's atoms, whose slope is the field. In a polar (001) fluorite that line is fitted with a tail from each face, which falls to 31% a plane, so its field is the one that the middle would have without the faces' distortions. r²SCAN+rVV10's edges are those of a crystal that repeats the film's middle, on a Γ-centred mesh and without spin–orbit coupling. Each other method's edges are those, moved by its difference from r²SCAN+rVV10 in the bulk. r²SCAN+rVV10, PBEsol, LDA and RPBE, whose gaps are too small, are each self-consistent in the whole stack, as is TASK, whose gap is wider. The values with HSE06's edges keep r²SCAN+rVV10's potential and Fermi level in the stack. The polarisation is the Berry phase of the crystal that repeats the middle, and the displacement field adds the electrons' response to the film's field, by PBEsol's optical permittivity. A layer's offset is null where it lacks a fifth or more of the bulk's anions. A contact is a pair within 1.2 times the sum of its covalent radii, and isn't a bond where anions lie between two metals.", "known_errors": "These ideal interfaces miss our marks against measured ones, which are rough, oxidised and full of defects. Our 52 barriers with HSE06's edges are a mean of 0.6 eV (28%) off, counting three that we couldn't calculate as wholly wrong, and their changes between electrodes 0.47 eV (94%), with 71% of signs right. In GaN the Fermi level always came out too near the valence band, by up to 1.2 eV. In our own tests, HSE06 in the whole stack differed from its edges alone by a mean of 0.15 eV, and by up to 0.7 (25%). An electrode twice as thick moved two stacks' barriers by up to 0.07 eV (3%), and Quantum ESPRESSO matched VASP's PBEsol barriers to a mean of 0.01 eV (under 1%). The barriers' changes on switching also miss our mark. Eight are a mean of 0.7 eV (130%) from measured ones, which is worse than guessing no change. SrRuO₃'s screening length on BaTiO₃ is 2.1 and 3.4 times two measured ones. An electrode twice as thick moved two stacks' changes by 0.05 eV (14 and 10%). Faces of nearly the same energy can have very different barriers, and the search can miss a lower one. Between HfO₂, Hf₀.₅Zr₀.₅O₂ and ZrO₂ on one electrode, beyond the usual shift between those films, 30% of the barriers differed by over 0.25 eV (14% of their mean), and the worst by 2.5 eV, which can reverse the change on switching. So such a difference may come from the face that was found, and not from the film or electrode.", "numerical_checks": "The relaxation took 6 DFT points, and left a largest force of 0.026 eV/Å. A single point with spin ended with no moment over 0.05 µB. A finer k-mesh moves PBEsol's barriers by up to 0.025 eV (0.6% of its gap), and the voltage across the film from 0.097 to 0.114 V (by 17%).", "the_film's_bulk": {"lattice": "stress-free", "atoms_in_its_cell": 4, "that_cell's_r²SCAN+rVV10_edges_A": [3.101, 3.101, 4.968], "angles_deg": [90.0, 90.0, 120.0], "gaps_eV": {"r²SCAN+rVV10": 4.93, "PBEsol": 4.22, "LDA": 4.32, "RPBE": 4.34, "TASK": 6.01, "HSE06": 5.67}, "the_polar_phase's_r²SCAN+rVV10_polarisation_across_the_film_uC_per_cm2": 135.2, "its_PBEsol_optical_permittivity": 4.7}, "the_electrodes": {"crystal": "fcc Al", "face": "Al(111)", "r²SCAN+rVV10_bulk_a_b_c_A": [3.984, 3.984, 3.984], "principal_strains_to_fit_the_film_percent": [-2.9, -2.9], "atomic_planes": 5, "atoms_in_its_first_plane": {"Al": 9}}, "on_switching": {"about": "The downward state is the upward one inverted. Each polarity has its own lowest interfaces, so these include any change in their bonding or registry, which a real electrode may not follow. The effective screening length is ε₀ times the barrier's change over the displacement field's, and is negative where that bonding outweighs the imperfect screening.", "either_electrode": {"electron_barrier_with_the_polarisation_pointing_away_less_towards_it_eV": {"r²SCAN+rVV10": -0.11, "PBEsol": -0.1, "LDA": -0.08, "RPBE": -0.1, "TASK": -0.17, "the_methods_agree_in_sign": "yes", "PBEsol_on_a_finer_k-mesh": -0.11}, "r²SCAN+rVV10_effective_screening_length_A": -0.004}}, "polarised_upwards": {"outcome": "It stays polar, with 100% of the bulk's polarisation across its middle.", "between_the_outermost_cation_planes_A": 27.36, "barriers_at_the_bottom_and_top_eV": {"HSE06's edges on r²SCAN+rVV10's line-up": {"for_electrons": [2.33, 2.44], "for_holes": [3.35, 3.23]}, "r²SCAN+rVV10": {"for_electrons": [2.23, 2.35], "for_holes": [2.7, 2.58]}, "PBEsol": {"for_electrons": [1.8, 1.9], "for_holes": [2.42, 2.33]}, "LDA": {"for_electrons": [1.88, 1.97], "for_holes": [2.44, 2.36]}, "RPBE": {"for_electrons": [1.9, 2.0], "for_holes": [2.45, 2.35]}, "TASK": {"for_electrons": [2.96, 3.13], "for_holes": [3.05, 2.88]}, "PBEsol_on_a_finer_k-mesh": {"for_electrons": [1.81, 1.92], "for_holes": [2.42, 2.3]}}, "upward_field_in_the_film_MV_per_cm": {"r²SCAN+rVV10": 0.4, "PBEsol": 0.4, "LDA": 0.3, "RPBE": 0.4, "TASK": 0.6}, "r²SCAN+rVV10_in_the_middle": {"upward_polarisation_of_its_structure_at_no_field_uC_per_cm2": 135.3, "upward_displacement_field_uC_per_cm2": 135.5, "strain_across_the_film_percent": 0.0}, "r²SCAN+rVV10_cation_planes_from_the_bottom": {"height_A": [0.0, 2.49, 4.97, 7.45, 9.94, 12.42, 14.9, 17.39, 19.87, 22.35, 24.84, 27.36], "cations'_offset_above_their_layer's_anions_A": [0.58, 0.59, 0.59, 0.59, 0.59, 0.59, 0.59, 0.59, 0.59, 0.59, 0.59, 0.62], "that_offset_in_the_bulk_A": [0.59, 0.59, 0.59, 0.59, 0.59, 0.59, 0.59, 0.59, 0.59, 0.59, 0.59, 0.59], "states_at_the_Fermi_level_per_eV_and_cation": [0.0036, 0.00035, 3.3e-05, 3.4e-06, 3.5e-07, 7.7e-08, 5.2e-07, 2.9e-06, 3.9e-05, 0.00034, 0.0042, 0.032], "cations'_mean_Bader_charge_e": [2.4, 2.4, 2.4, 2.4, 2.4, 2.4, 2.4, 2.4, 2.4, 2.4, 2.4, 2.12]}, "r²SCAN+rVV10_interfaces": {"bottom": {"outermost_cations_to_the_electrode's_first_plane_A": 2.86, "that_plane's_buckling_A": 2.01, "outermost_non-metals'_heights_beyond_those_cations_A": {"N": [0.46, 0.59, 0.59, 0.59, 0.61, 0.61, 0.61]}, "contacts_from_the_film_to_the_electrode": [{"pair": "N–Al", "per_nm2": 12.0, "shortest_and_mean_A": [1.91, 1.93]}, {"pair": "Al–Al", "per_nm2": 3.4, "shortest_and_mean_A": [2.9, 2.9]}], "Bader_charge_of_the_electrode's_nearer_half_e_per_nm2": 6.88, "outermost_non-metals'_mean_Bader_charges_e": {"N": -2.41}, "search": "PET-MAD relaxed 192 structures, and DFT tried 3. In J/m² over the chosen one they had 0.00, 0.25, 0.25 in r²SCAN+rVV10, roughly, and 0.00, 0.30, 0.31 on PET-MAD."}, "top": {"outermost_cations_to_the_electrode's_first_plane_A": 2.6, "that_plane's_buckling_A": 0.17, "outermost_non-metals'_heights_beyond_those_cations_A": {"N": [-0.63, -0.63, -0.63, -0.63, -0.62, -0.62, -0.59]}, "contacts_from_the_film_to_the_electrode": [{"pair": "Al–Al", "per_nm2": 12.0, "shortest_and_mean_A": [2.69, 2.78]}], "Bader_charge_of_the_electrode's_nearer_half_e_per_nm2": -3.32, "outermost_non-metals'_mean_Bader_charges_e": {"N": -2.41}, "search": "Of 192 structures relaxed on PET-MAD, no other was distinct and low enough to try in DFT."}}, "r²SCAN+rVV10_structure": {"formula": "N84Al129", "cell_A": [[-1.55, 8.056, 0.0], [-7.752, 2.685, 0.0], [-1.125, -1.153, 43.071]], "only_these_atoms_are_printed": "those from 0.7 Å inside the outermost cations' planes to 3.7 Å outside", "atoms_x_y_z_A": "Al -6.01 9.33 -2.52; Al -4.58 6.06 -2.52; Al -8.10 6.45 -2.51; Al -5.86 3.65 -2.47; Al -1.73 1.37 -2.47; Al -1.80 6.06 -2.47; Al -3.13 3.70 -2.39; N -7.79 6.39 -0.61; N -4.69 6.37 -0.61; N -6.22 9.07 -0.61; N -6.22 3.69 -0.59; N -1.59 1.03 -0.59; N -1.59 6.37 -0.59; N -3.13 3.70 -0.46; Al -0.03 0.11 -0.06; Al -4.68 8.16 -0.03; Al -6.24 5.49 -0.02; Al -7.77 8.18 -0.02; Al -4.68 2.79 0.04; Al -1.57 2.81 0.04; Al -3.14 5.49 0.04; N -6.23 5.48 26.73; N -7.78 8.16 26.73; N -0.04 0.10 26.73; N -1.59 2.80 26.73; N -4.70 2.80 26.74; N -4.68 8.17 26.74; N -3.14 5.48 26.77; Al -6.24 9.06 27.34; Al -6.25 3.70 27.36; Al -7.79 6.36 27.36; Al -3.14 3.68 27.36; Al -4.69 6.39 27.36; Al -1.57 6.37 27.36; Al -1.57 1.02 27.37; Al -7.84 4.62 29.86; Al -3.20 5.52 29.92; Al -8.38 7.28 29.94; Al -5.76 6.44 29.95; Al -8.88 9.96 29.97; Al -5.28 3.74 29.98; Al -2.71 2.83 29.98; Al -3.68 8.21 29.99; Al -6.30 9.09 30.03"}}, "notes_on_the_results": {"doubts": ["In this stack, the bottom electrode's planes 1 and 2, counted from the film, rearranged, with atoms up to 1.2 Å (rms) from its crystal's sites."]}, "run_times": ["r²SCAN+rVV10 relaxation of the film's bulk crystal in VASP (4 atoms): 126 s on 32 vCPUs (AMD EPYC).", "r²SCAN+rVV10, PBEsol, LDA, RPBE, TASK band edges of the film's bulk crystal in VASP (4 atoms): 22 s on 32 vCPUs (AMD EPYC).", "HSE06 band edges of the film's bulk crystal in VASP (4 atoms): 49 s on 32 vCPUs (AMD EPYC).", "r²SCAN+rVV10 Berry phases and PBEsol optical permittivity of the film's bulk crystal in VASP (4 atoms): 206 s on 32 vCPUs (Intel Xeon).", "r²SCAN+rVV10 relaxation of an electrode's bulk crystal in VASP (4 atoms): 194 s on 16 vCPUs (AMD EPYC).", "search for an interface's structure with the learned potential PET-MAD, 2 runs (101 atoms): 590 to 599 s each on 32 vCPUs (AMD EPYC).", "first relaxation of a capacitor with the learned potential PET-MAD, 4 runs (129 to 213 atoms): 15 to 25 s each on 8 vCPUs (AMD EPYC).", "r²SCAN+rVV10 relaxation of a capacitor in VASP, with steps from PET-MAD, 4 runs (129 to 213 atoms): 1,293 to 7,644 s each on 32 vCPUs (AMD EPYC).", "r²SCAN+rVV10 single point of a capacitor in VASP, with Bader charges by critic2 (213 atoms): 1,558 s on 32 vCPUs (Intel Xeon).", "PBEsol, LDA, RPBE single points of a capacitor in VASP (213 atoms): 1,450 s on 32 vCPUs (AMD EPYC).", "PBEsol single point of a capacitor in VASP (213 atoms): 693 s on 32 vCPUs (AMD EPYC).", "r²SCAN+rVV10 single point of a capacitor with spin in VASP (213 atoms): 4,265 s on 32 vCPUs (AMD EPYC).", "TASK single point of a capacitor in VASP (213 atoms): 1,297 s on 32 vCPUs (AMD EPYC).", "r²SCAN+rVV10 band edges and Berry phase of a crystal that repeats the film's middle in VASP (4 atoms): 40 s on 32 vCPUs (AMD EPYC)."]}